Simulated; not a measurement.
{"formula": "AgTaS3", "space_group": "P2_1/m", "property": "band gap", "method": {"name": "HSE06, without phonons or spin–orbit coupling, but for the values that name the coupling", "program": "dft", "known_error": "In our tests on nine compounds of Cu with an early transition metal, HSE06 was usually too wide, by 0.3 eV on average, and in two such oxides of Ag it was within 0.25."}, "notes": ["The change that spin–orbit coupling makes to the gap is from HSE06 made self-consistent with it.", "Coordinates of k are in the reciprocal axes of the conventional cell."], "values": {"band_gap_eV": 0.71, "gap_type": "direct", "valence_top_at": "zone-boundary point k = (0.5, 0, 0)", "conduction_bottom_at": "zone-boundary point k = (0.5, 0, 0)", "least_direct_gap_eV": 0.71, "band_gap_with_spin_orbit_eV": 0.73, "least_direct_gap_with_spin_orbit_eV": 0.73}, "structure": {"cell": {"a": 7.079, "b": 3.269, "c": 8.549, "beta": 102.12}, "sites": [["Ag", "2e", 0.0254, 0.25, 0.1618], ["Ta", "2e", 0.4052, 0.25, 0.7669], ["S", "2e", 0.3644, 0.25, 0.3], ["S", "2e", 0.6771, 0.25, 0.0321], ["S", "2e", 0.811, 0.25, 0.3915]], "relaxed_in": "r²SCAN+rVV10", "starting_structure": "a calculated one from the Alexandria database"}, "ground_state": {"method": "r²SCAN+rVV10", "program": "dft", "energy_above_hull_meV_per_atom": 54, "band_gap_eV": 0.33, "band_gap_with_spin_orbit_eV": 0.34, "magnetic_order": "none"}, "notes_on_the_results": {"notes": ["The coupling changes the ground state's gap by at most a third, and on average narrows its direct gaps by under a third of the least one, so the bands are taken not to be inverted by it.", "The remaining notes are on the crystal's structure and ground state.", "The crystal's relaxation began in space group P-1 with 10 atoms in the primitive cell, and ended within 0.03 Å of the higher symmetry of space group P2_1/m.", "The crystal lies 54 meV per atom above another structure of this formula, a measured one (COD 1509528) in space group Cmcm."]}, "run_times": {"this_property": ["HSE06 single point with band energies, 3 runs (10 atoms): from 11 s (30 k-points, bands at 10 k-points) to 19 s (96 k-points, bands at 8 k-points) on 16 vCPUs (AMD EPYC), summing to 44 s.", "HSE06 single point, 3 runs (10 atoms): from 8 s (30 k-points) to 25 s (96 k-points) on 16 vCPUs (AMD EPYC), summing to 47 s.", "HSE06+SOC single point with band energies (10 atoms, 48 k-points, bands at 1 k-point): 95 s on 16 vCPUs (AMD EPYC).", "Together these used 50 vCPU-minutes."]}}